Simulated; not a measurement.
{"material": "GaN with Zn on 16.7% of the cation sites and Hf on 16.7% of the cation sites, stress-free", "series": ["GaN with 8 X on cation sites and 8 Hf on cation sites, in a cell of 48 formula units, stress-free: the element X changes", "GaN with 8 Zn on cation sites and 8 X on cation sites, in a cell of 48 formula units, stress-free: the element X changes", "GaN with n Zn on cation sites and n Hf on cation sites, in a cell of 48 formula units, stress-free: the number n changes"], "method": "Plane-wave PAW DFT in our DFT code, with static nuclei, in a neutral periodic cell of 48 formula units, Ga32Zn8Hf8N48. Structures were searched with the learned potential PET-MAD, which also proposed the steps, and relaxed on r²SCAN+rVV10's forces at the k-point (¼, ¼, ¼). Values in r²SCAN, PBEsol and LDA are each relaxed again in that functional, on its own lattice, and HSE06's are single points on the r²SCAN+rVV10 structures. Energies, gaps and charges are taken on four k-points that include Γ, after a search for lower electronic states, which also tries spin in the main method, and in the others if the gap is narrow. A gap is between the last filled and the first empty level there, a defect's included. The smooth cutoff is centred at 570 eV, or 510 eV in HSE06. The cell's size and c/a are free, and it keeps its hexagonal shape. The cations are in one fixed quasi-random arrangement. Coordinations are Hoppe's effective ones, with their weighted bond lengths. The dopants' and vacancies' sites aren't searched again in the reversed state, so it can differ in energy. Uniform reversal is a climbing elastic band on which the columns of atoms along c are held in step. The atoms are otherwise free. A barrier is its top over the starting state. That top wasn't tested for a second unstable direction, so a lower way may lie beside it. The polarisation is half the charge that a reversal moves along c, by Berry phases. Those phases, and the images' and the reversed state's energies, are at (¼, ¼, ¼). The steepest slope is the field along c at which the band's own path would run downhill throughout. Nothing is relaxed in a field, so it only estimates the intrinsic coercive field. Real films switch by nuclei and moving walls, at lower fields. The free path holds no atoms, and its barrier depends on the cell's size. It was searched with PET-MAD, on which its way between the saddles rests. The other methods have only the saddle that is highest in the main one.", "known_errors": ["The checks against measurements give mean differences, for r²SCAN+rVV10 unless another method is named. Our marks were set beforehand. A value's is in brackets, and changes between compositions or stresses have to be within 50% of their size, with 80% going the right way.", "The polarisation, against the remanent one of AlScN, AlBN, AlYN, AlGdN, GaScN and ZnMgO films: 7% off on 15 values (mark 10%); the changes are 37% off; 6 of 6 go the right way. This met our marks.", "The steepest slope of a uniform reversal's energy against its polarisation, in stress-free cells, against alloy films' coercive fields: 4.0 times as large on 9 values (mark 50%). This missed our marks. In clamped AlScN it's 6 times. Films switch by nuclei and moving walls.", "That slope's relative changes, against those of coercive fields: the changes are 39% off; 12 of 14 go the right way. This met our marks.", "Barriers have no measured values. Other dopants weren't checked, nor the effects of vacancies.", "VASP's r²SCAN+rVV10 differs by 1% on 6 barriers (of 228 meV per formula unit on average).", "In undoped crystals, on 24 barriers (of 409 meV per formula unit on average), the differences from the RPA are 3% for r²SCAN+rVV10, 4% for r²SCAN, 8% for PBEsol, 4% for LDA and 2% for HSE06.", "The free path is searched twice, the second time harder, and the lower sound one is kept. ", "Our DFT code warns that the Berry phases' mesh is coarse, but 2×2×4 k-points changed 7 polarisations by 0.2% at most.", "Another quasi-random arrangement of the dopants changed 12 uniform barriers by 4% on average, and 19 meV per formula unit at most."], "starting_state": {"r²SCAN+rVV10": {"a_A": 3.259, "c_A": 5.213, "c_over_a": 1.6, "mean_u": 0.3814, "least_and_most_buckling_of_a_column_A": [0.47, 0.69], "volume_per_cation_site_A3": 23.97, "by_element": {"Ga": {"coordination": 3.9, "bond_A": 1.951, "bader_charge_e": 1.65}, "Zn": {"coordination": 3.9, "bond_A": 2.034, "bader_charge_e": 1.11}, "Hf": {"coordination": 4.0, "bond_A": 2.043, "bader_charge_e": 2.33}, "N": {"coordination": 3.9, "bond_A": 1.979, "bader_charge_e": -1.68}}}, "gap_eV": {"r²SCAN+rVV10": 1.68, "HSE06": 2.54}}, "uniform_reversal": {"by the layered hexagonal structure": {"motion": "Each buckled layer flattens, and buckles the other way.", "barrier_meV_per_formula_unit": {"r²SCAN+rVV10": 281.8, "r²SCAN": 290.1, "PBEsol": 265.5, "LDA": 274.8, "HSE06": 283.2}, "polarisation_uC_per_cm2": {"r²SCAN+rVV10": 123.2, "r²SCAN": 122.9, "PBEsol": 123.2, "LDA": 125.6}, "steepest_slope_as_a_field_there_and_back_MV_per_cm": {"r²SCAN+rVV10": [24.2, 25.2], "r²SCAN": [24.4, 25.6], "PBEsol": [22.7, 23.8], "LDA": [23.8, 24.9]}, "reversed_state's_energy_meV_per_formula_unit": {"r²SCAN+rVV10": -3.9, "r²SCAN": -3.6, "PBEsol": -3.9, "LDA": -4.3}, "r²SCAN+rVV10": {"anions'_mean_travel_against_the_cations_A": 1.236, "effective_charge_of_an_anion_over_that_travel_e": -2.98, "images": {"charge_switched_uC_per_cm2": [0.0, 7.2, 17.8, 34.1, 57.9, 88.4, 122.7, 156.6, 187.3, 211.8, 228.3, 239.1, 246.5], "energy_meV_per_formula_unit": [0.0, 12.5, 48.8, 107.3, 182.5, 252.6, 281.9, 253.7, 185.1, 109.3, 48.6, 9.6, -3.9], "largest_force_left_eV_per_A": 0.06}}, "top": {"r²SCAN+rVV10": {"a_A": 3.392, "c_A": 4.674, "c_over_a": 1.378, "mean_u": 0.4998, "least_and_most_buckling_of_a_column_A": [-0.01, 0.01], "volume_per_cation_site_A3": 23.28, "by_element": {"Ga": {"coordination": 3.7, "bond_A": 1.964, "bader_charge_e": 1.69}, "Zn": {"coordination": 3.7, "bond_A": 2.038, "bader_charge_e": 1.13}, "Hf": {"coordination": 4.4, "bond_A": 2.085, "bader_charge_e": 2.37}, "N": {"coordination": 3.8, "bond_A": 1.995, "bader_charge_e": -1.71}}}, "gap_eV": {"r²SCAN+rVV10": 1.38, "HSE06": 2.25}}}}, "lowest_free_path_found": {"search": "PET-MAD relaxed 10 paths, towards 1 reversed state. The one that was kept, by its r²SCAN+rVV10 top, began as the route by the layered hexagonal structure, taken by single columns. It has 15 high summits in PET-MAD, of which r²SCAN+rVV10 refined 1.", "barrier_meV_per_formula_unit": {"r²SCAN+rVV10": 87.3, "r²SCAN": 81.5, "PBEsol": 81.4, "LDA": 87.9, "HSE06": 77.0}, "r²SCAN+rVV10": {"barrier_eV_per_cell": 4.19, "barrier_over_the_lowest_uniform_one": 0.31, "columns_at_the_top": {"under a fifth of the way": 8, "on their way": 2, "over four fifths of the way": 14}}, "top": {"r²SCAN+rVV10": {"a_A": 3.271, "c_A": 5.287, "c_over_a": 1.616, "mean_u": 0.5338, "least_and_most_buckling_of_a_column_A": [-0.72, 0.68], "volume_per_cation_site_A3": 24.5, "by_element": {"Ga": {"coordination": 3.9, "bond_A": 1.945, "bader_charge_e": 1.66}, "Zn": {"coordination": 3.8, "bond_A": 2.028, "bader_charge_e": 1.1}, "Hf": {"coordination": 4.0, "bond_A": 2.045, "bader_charge_e": 2.34}, "N": {"coordination": 3.9, "bond_A": 1.974, "bader_charge_e": -1.68}}}, "gap_eV": {"r²SCAN+rVV10": 1.73, "HSE06": 2.6}}}, "changes": {"from": "GaN, stress-free", "the barrier to uniform reversal by the layered hexagonal structure, in meV per formula unit": {"r²SCAN+rVV10": -208.4, "r²SCAN": -205.3, "PBEsol": -202.6, "LDA": -212.2, "HSE06": -206.5, "methods_agree_on_the_sign": "yes"}, "the barrier on the lowest free path found, in meV per formula unit": {"r²SCAN+rVV10": -38.9, "r²SCAN": -38.5, "PBEsol": -37.1, "LDA": -38.7, "HSE06": -39.4, "methods_agree_on_the_sign": "yes"}, "the polarisation that reverses by the layered hexagonal structure, in μC/cm²": {"r²SCAN+rVV10": -11.0, "r²SCAN": -10.6, "PBEsol": -10.5, "LDA": -11.0, "methods_agree_on_the_sign": "yes"}}, "r²SCAN+rVV10_structure_at_the_top_by_the_layered_hexagonal_structure": {"cell_A": [[10.175, 0.0, 0.0], [0.0, 11.749, 0.0], [0.0, 0.0, 9.349]], "fractional_positions": {"Ga": "0.9963 0.0083 0.9685; 0.1670 0.2461 0.9730; 0.0006 0.1637 0.2228; 0.9910 0.0031 0.4716; 0.1639 0.2467 0.4681; 0.0006 0.1693 0.7180; 0.1645 0.4109 0.7191; 0.9985 0.6740 0.2199; 0.1669 0.9282 0.2220; 0.9969 0.4984 0.4695; 0.9915 0.6663 0.7190; 0.1655 0.9314 0.7179; 0.3311 0.1644 0.2272; 0.4994 0.4065 0.2245; 0.5022 0.2442 0.4814; 0.3381 0.4984 0.9599; 0.5060 0.7518 0.9499; 0.4978 0.9242 0.2152; 0.5094 0.7561 0.4900; 0.5002 0.9213 0.7253; 0.8316 0.2430 0.9632; 0.6647 0.1586 0.2225; 0.6674 0.9951 0.4715; 0.8301 0.2435 0.4789; 0.6676 0.1605 0.7198; 0.8332 0.4134 0.7171; 0.6625 0.4996 0.9539; 0.8339 0.9229 0.2063; 0.6675 0.5000 0.4887; 0.8303 0.7561 0.4745; 0.6743 0.6687 0.7248; 0.8323 0.9207 0.7344", "Zn": "0.1690 0.4109 0.2214; 0.3339 0.0014 0.9655; 0.3384 0.0050 0.4754; 0.3287 0.1624 0.7127; 0.5033 0.4122 0.7196; 0.3398 0.6659 0.7203; 0.6649 0.9952 0.9700; 0.8304 0.7575 0.9642", "Hf": "0.0026 0.4979 0.9712; 0.1671 0.7590 0.9553; 0.1641 0.7564 0.4830; 0.4979 0.2468 0.9588; 0.3394 0.6665 0.2168; 0.3357 0.4936 0.4832; 0.8289 0.4093 0.2272; 0.6709 0.6693 0.2153", "N": "0.9996 0.0020 0.2193; 0.1608 0.2452 0.2233; 0.9958 0.1671 0.4735; 0.1545 0.4147 0.4795; 0.9972 0.0047 0.7207; 0.1612 0.2505 0.7177; 0.9983 0.1725 0.9673; 0.1774 0.4143 0.9606; 0.9982 0.5086 0.2100; 0.1631 0.7562 0.2185; 0.9931 0.6616 0.4715; 0.1547 0.9238 0.4708; 0.9956 0.4999 0.7296; 0.1610 0.7527 0.7182; 0.9981 0.6699 0.9672; 0.1564 0.9258 0.9685; 0.3325 0.9993 0.2252; 0.5039 0.2449 0.2129; 0.3341 0.1784 0.4543; 0.5119 0.4099 0.4656; 0.3332 0.9948 0.7154; 0.5051 0.2441 0.7272; 0.3255 0.1680 0.9860; 0.5003 0.4230 0.9776; 0.3393 0.4939 0.2313; 0.5049 0.7597 0.2198; 0.3426 0.6710 0.4573; 0.5049 0.9133 0.4733; 0.3293 0.4974 0.7111; 0.5100 0.7488 0.7208; 0.3408 0.6637 0.9818; 0.4991 0.9101 0.9668; 0.6665 0.9974 0.2350; 0.8315 0.2379 0.2240; 0.6663 0.1647 0.4718; 0.8332 0.4151 0.4650; 0.6685 0.9988 0.7063; 0.8316 0.2513 0.7179; 0.6734 0.1633 0.9700; 0.8251 0.4109 0.9796; 0.6585 0.4943 0.2224; 0.8418 0.7582 0.2320; 0.6677 0.6637 0.4627; 0.8345 0.9172 0.4707; 0.6758 0.5035 0.7202; 0.8339 0.7528 0.7077; 0.6662 0.6623 0.9770; 0.8389 0.9219 0.9693"}}, "run_times": ["one route's r²SCAN+rVV10 relaxations and elastic bands in our DFT code, with starts and steps from PET-MAD (96 atoms): 754 s on 8 vCPUs (AMD EPYC).", "a search for paths with PET-MAD, and its r²SCAN+rVV10 saddles in our DFT code, 2 runs (96 atoms): 4,346 to 5,422 s each on 16 vCPUs (AMD EPYC).", "r²SCAN+rVV10 single points in our DFT code, with a search for lower electronic states and Bader charges (96 atoms): 574 s on 16 vCPUs (AMD EPYC).", "the phases, bands and saddle relaxed again in r²SCAN, in our DFT code, with steps from PET-MAD (96 atoms): 863 s on 8 vCPUs (AMD EPYC).", "r²SCAN single points in our DFT code, with a search for lower electronic states (96 atoms): 294 s on 16 vCPUs (AMD EPYC).", "the phases, bands and saddle relaxed again in PBEsol, in our DFT code, with steps from PET-MAD (96 atoms): 604 s on 8 vCPUs (AMD EPYC).", "PBEsol single points in our DFT code, with a search for lower electronic states (96 atoms): 89 s on 16 vCPUs (AMD EPYC).", "the phases, bands and saddle relaxed again in LDA, in our DFT code, with steps from PET-MAD (96 atoms): 656 s on 8 vCPUs (AMD EPYC).", "LDA single points in our DFT code, with a search for lower electronic states (96 atoms): 96 s on 16 vCPUs (AMD EPYC).", "HSE06 single points in our DFT code, with a search for lower electronic states (96 atoms): 69 s on one H200.", "r²SCAN+rVV10 single points in our DFT code, with a search for lower electronic states and Berry phases (96 atoms): 427 s on 16 vCPUs (AMD EPYC).", "r²SCAN single points in our DFT code, with a search for lower electronic states and Berry phases (96 atoms): 448 s on 16 vCPUs (AMD EPYC).", "PBEsol single points in our DFT code, with a search for lower electronic states and Berry phases (96 atoms): 128 s on 16 vCPUs (AMD EPYC).", "LDA single points in our DFT code, with a search for lower electronic states and Berry phases (96 atoms): 136 s on 16 vCPUs (AMD EPYC)."]}